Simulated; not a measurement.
{"formula": "CH7CuN9", "space_group": "C2/c", "property": "refractive index and optical absorption", "method": {"name": "r²SCAN+rVV10 by independent particles, moved to HSE06's gap, without excitons, local fields, phonons or spin–orbit coupling", "program": "dft", "known_error": "We have no test on magnets, and in our tests on 54 other crystals with direct gaps over 1.2 eV, it missed the refractive index measured below the gap by 3% on average."}, "notes": ["The onsets share the error of HSE06's gap. In our tests on 44 magnetic insulators of 3d metals, HSE06 missed the measured gap, mostly an edge of absorption, by 0.7 eV on average, and was usually too wide.", "Coordinates of k are in the reciprocal axes of the conventional cell.", "The remaining notes are on the crystal's structure and ground state.", "r²SCAN makes azides too stable beside N₂. So an azide can seem stable though the real one would release energy by giving off N₂.", "Without a U, the gap in r²SCAN+rVV10 of a compound with moments on an open d shell can be several times too narrow.", "r²SCAN+rVV10 can choose the wrong magnetic order, or give one to a crystal that really has none."], "caution": "Some of these results are doubtful; see the notes after them.", "structure": {"cell": {"a": 11.586, "b": 5.663, "c": 10.769, "beta": 114.98}, "sites": [["Cu", "4c", 0.25, 0.25, 0], ["C", "4e", 0, 0.7717, 0.25], ["N", "4a", 0, 0, 0], ["N", "8f", 0.0544, 0.4125, 0.3036], ["N", "8f", 0.0913, 0.3629, 0.8392], ["N", "8f", 0.1111, -0.0008, 0.0646], ["N", "8f", 0.2379, 0.4847, 0.6167], ["H", "4e", 0, 0.9619, 0.25], ["H", "8f", 0.1535, 0.3965, 0.5765], ["H", "8f", 0.1949, 0.1415, 0.3715], ["H", "8f", 0.2548, 0.463, 0.2135]], "relaxed_in": "r²SCAN+rVV10", "starting_structure": "a measured one from the Crystallography Open Database"}, "values": {"refractive_index_at_long_wavelengths": 1.75, "electronic_permittivity": 3.11, "refractive_index_at_589_nm": 1.79, "refractive_index_at_589_nm_by_polarisation": {"at 13° from c": 1.58, "along b": 1.73, "at 38° from a": 2.05}, "birefringence_at_long_wavelengths": 0.434, "birefringence_at_589_nm": 0.464, "abbe_number": 30, "onset_of_direct_absorption_at_1_per_μm_eV": 3.3, "onset_above_band_gap_eV": 0.1, "onset_of_direct_absorption_at_10_per_μm_eV": 6.04, "direct_absorption_at_589_nm_per_μm": 0, "efficiency_of_an_ideal_solar_cell_0.5_μm_thick_by_direct_absorption_percent": 1.9}, "ground_state": {"method": "r²SCAN+rVV10", "program": "dft", "energy_above_hull_meV_per_atom": 209, "magnetic_order": "antiferromagnetic"}, "notes_on_the_results": {"notes": ["Every transition is moved up by 2.07 eV, which makes the least direct gap 3.30 eV, as in HSE06. The band gap in HSE06 is 3.20 eV, and without phonons nothing is absorbed between the two.", "The transition across r²SCAN+rVV10's least direct gap, at a point near k = (0.22, 0.22, −0.34), is weak: its Kane energy 2|p|²/m is 0.02 eV, as a mean over polarisations. No transition at that point up to 3.0 eV higher has a mean Kane energy of 1 eV.", "Some polarisation reaches 1 per μm at 3.30 eV, and at 3.67 eV all of them do, a spread of 0.37 eV. The first polarisation lies at 4° from a and the last at 5° from c, 74° apart.", "Up to 10 eV, the mean ε₂, smoothed, has peaks of 0.66 at 4.1 eV, 5.4 at 8.1 eV and 3.1 at 9.3 eV.", "The mean indices, the absorption, its onsets and the efficiency are from n and k averaged over the three principal polarisations, whose permittivities are the eigenvalues of the complex tensor. The electronic permittivity is the mean of those eigenvalues in the static limit, and so needn't be the mean index squared.", "The shift exceeds the gap that it corrects, so the strength of the absorption near the edge is uncertain. Where that absorption is strong, the index is uncertain too, even at long wavelengths. In a magnet one shift for all transitions is crude, and those within an ion's own shell, which colour many such crystals, are missing. Local fields, which are strong in a molecule or a molecular ion, would lower the index most along its bonds, and can halve the birefringence."]}, "run_times": {"this_property": ["HSE06 single point with band energies (36 atoms, 24 k-points, bands at 6 k-points, spin-polarised): 56 s on 16 vCPUs (AMD EPYC).", "r²SCAN+rVV10 single point with independent-particle optics, 2 runs (36 atoms, 120 k-points, spin-polarised): 72 s (1 k-point for the optics, 43 empty bands) and 15 min (82 empty bands) on 16 vCPUs (AMD EPYC).", "Together these used 4.5 vCPU-hours."]}}